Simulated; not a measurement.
{"formula": "MnVF5", "space_group": "C2/c", "property": "lattice thermal conductivity", "of": {"temperature_K": 600}, "method": {"name": "the phonons' Boltzmann equation with three-phonon, four-phonon and isotope scattering but none by spins, and wave-like tunnelling between branches, on forces from r²SCAN+U", "program": "The DFT code, phono3py 4.13 and FourPhonon 1.3, with our own scripts for the force constants", "known_error": "In our tests near 300 K, some in PBEsol, crystals that were too anharmonic for this method or had imaginary modes came out at 0.3 to 4 times the measured value."}, "notes": ["The crystal is taken as perfectly ordered, and any mixing of its elements on one kind of site, as in a solid solution, would usually lower the conductivity, and greatly if their masses differ widely.", "The forces are those of the ferromagnetic state that was calculated, at 0 K. Heat that the spins carry is left out, and so is their scattering of phonons. That scattering would lower the lattice's part, above all where the spins are disordered. In our test at 300 K, MnF₂, MnO and MnTe, and NiO and Fe₂O₃ with a U, came out at 0.7 to 1.4 times their measured conductivities, but Cr₂O₃ at 3.4 times.", "An element's sites are numbered in the order in which the structure lists them.", "Wavevectors q are in the reciprocal axes of the conventional cell.", "The remaining notes are on the crystal's structure and ground state.", "In our tests on five chlorides and bromides, the gap in r²SCAN with a U was up to 1.5 eV too narrow. We have tested no fluoride, whose gap may be several eV too narrow.", "r²SCAN+U can choose the wrong magnetic order, or give one to a crystal that really has none."], "caution": "Some of these results are doubtful; see the notes after them.", "values": {"conductivity_W_per_m_K": null}, "structure": {"cell": {"a": 8.726, "b": 6.284, "c": 7.536, "beta": 115.94}, "sites": [["Mn", "4e", 0, 0.4613, 0.25], ["V", "4a", 0, 0, 0], ["F", "4e", 0, 0.1075, 0.25], ["F", "8f", 0.0199, 0.2995, 0.9612], ["F", "8f", 0.2404, 0.0318, 0.6297]], "relaxed_in": "r²SCAN+U (U = 1.7 eV on Mn and 1 eV on V)", "starting_structure": "a calculated one from the Alexandria database"}, "ground_state": {"method": "r²SCAN+U", "program": "dft", "energy_above_hull_meV_per_atom": 6, "magnetic_order": "ferromagnetic"}, "notes_on_the_results": {"notes": ["The conductivity isn't settled, since at 600 K the calculated widths of its phonons are on average 22.0% of their frequencies, counting none as over 100%, and we trust this perturbation theory only up to 8%. Without four-phonon scattering, whose calculated rates are unsure once they are so high, the mean width would be 11.5%. The fitted force constants give no imaginary phonon.", "The solution itself came to 1.28 W/(m K), as a mean over directions. That and the figures below may be far off, and count as no values. In our tests, crystals that were too anharmonic mostly came out at 0.4 to 0.9 times their measured conductivities, but CuI at 4 times. The force constants were fitted to the forces in 100 randomly displaced supercells, with Born charges found by perturbation theory with PBEsol+U, on the crystal as relaxed in that, with a U of 3.9 eV on Mn and 2.4 eV on V.", "By direction, the solution came to 1.60 W/(m K) along a, 1.06 along b and 1.09 along c, and its principal values are 1.06, 1.09 and 1.69. The lowest lies along b.", "The heat capacity is 2.97 MJ/(m³ K). In displacements as large as classical thermal motion's, the cubic forces are 27% of the harmonic ones. The strongest bonds set that figure, which says little of a loosely held atom. Over all the modes, most of which carry little heat, the phonons' widths are on average 22.0% of their frequencies, and would be 11.5% without four-phonon scattering. Four-phonon collisions make 42% of the scattering of those that carry the heat.", "Half of the heat is carried by phonons below 151 cm⁻¹, and nine tenths below 470, in a spectrum that reaches 689. Half is carried by free paths of over 0.46 nm, in modes that hold 6.7% of the heat capacity. Half is carried by phonons that are faster than 2.8 km/s, and half by those that live longer than 0.17 ps. These medians follow whichever modes still carry the heat, so more scattering can raise them.", "By frequency, in steps of 100 cm⁻¹ from zero, the shares of the heat are 40, 15, 13, 17, 6 and 5%, with 4% above 600. By branch, counted from the lowest at each wavevector, the first 6 carry 8, 18, 5, 3, 4 and 3%, and the other 36 together 59%.", "These are the 8 modes with the largest shares of the heat on this mesh of 630 wavevectors, each with its number of equivalent wavevectors, its frequency, speed and lifetime, and their joint share: branch 2 at q = (0, 0, 1/7), ×2, 28 cm⁻¹, 6.8 km/s, 2.5 ps, 3.3%; branch 2 at q = (0, 1/9, 1/7), ×4, 31 cm⁻¹, 5.6 km/s, 1.6 ps, 2.3%; branch 2 at q = (1/5, 1/9, 0), ×4, 42 cm⁻¹, 5.8 km/s, 0.85 ps, 1.4%; branch 2 at q = (1/5, 0, −1/7), ×2, 39 cm⁻¹, 4.7 km/s, 1.8 ps, 1.3%; branch 2 at q = (1/5, 0, −2/7), ×2, 34 cm⁻¹, 5.0 km/s, 2.1 ps, 1.1%; branch 2 at q = (1/5, 0, 0), ×2, 18 cm⁻¹, 2.1 km/s, 8.0 ps, 1.1%; branch 1 at q = (0, 1/9, 1/7), ×4, 30 cm⁻¹, 3.1 km/s, 1.7 ps, 0.8%; branch 2 at q = (1/5, 1/9, −1/7), ×4, 45 cm⁻¹, 4.5 km/s, 0.72 ps, 0.8%. The modes nearest Γ also stand for the longer waves that the mesh misses, so their shares, and those of the lowest frequencies, depend on the mesh. The four-phonon rates are sampled at random, so the lifetime and share of a mode that is scattered mostly that way can be far off.", "It would be 38% higher without four-phonon scattering, the same with one isotope of each element, and the same by relaxation times, which treat every collision as resisting the flow. Tunnelling between modes gives 64% of it, or 0.82 W/(m K), which is left out of the shares of the heat above. Our own correction for the longest sound waves, which phono3py's mesh samples poorly, gives 2% of the conductivity. In grains of 100 nm, whose walls scatter every phonon, it is 1.27 W/(m K), or 99% as much. That includes 0.82 W/(m K) of tunnelling, which was calculated again with the walls' scattering added to the modes' widths. Of the heat in those grains, tunnelling aside, half is carried below 157 cm⁻¹ and nine tenths below 475, and the lowest three branches carry 30%. With tunnelling, the conductivity within such a grain is 1.58 W/(m K) along a, 1.05 along b and 1.09 along c. Tunnelling isn't calculated again for the mean values without four-phonon scattering and with one isotope of each element, but is held at 0.82 W/(m K).", "By the fitted force constants, the lowest optical mode at Γ is 44 cm⁻¹, with 99% of its kinetic energy on F (53% on F3 and 43% on F2); and the lowest mode of the waves that double the cell, at q = (1/2, 1/2, 0), is 32 cm⁻¹, with 99% of its kinetic energy on F (56% on F3 and 22% on F1). Under 40 cm⁻¹ the fit can be off by tens of cm⁻¹, and can hide a weak instability. A mode can be low because its atoms are heavy, so these shares needn't show which atom is held most loosely.", "At 600 K its phonons are strongly damped. Heat then also shifts their frequencies, which is left out, and can change the value by a third or more.", "A separate calculation of its harmonic spectrum, by frozen waves, found no imaginary mode at its own wavevectors."]}, "run_times": {"this_property": ["Drawing of randomly displaced supercells: 2 s on 4 vCPUs (AMD EPYC).", "r²SCAN+U single point, 104 runs (spin-polarised): from 24 s (42 atoms, 9 k-points) to 2.1 min (70 atoms, 18 k-points) on 16 vCPUs, summing to 1.7 h.", "PBEsol+U single point, 4 runs (14 atoms, spin-polarised): from 9 s (32 k-points, light settings) to 14 s (63 k-points) on 4 vCPUs (AMD EPYC), summing to 47 s.", "PBEsol+U single point (14 atoms, 245 k-points, spin-polarised): 12 s on 16 vCPUs (AMD EPYC).", "PBEsol+U search for the lowest filling of the orbitals, 2 runs (14 atoms, 16 k-points, spin-polarised, light settings): 6 s to 2.0 min each on 4 vCPUs (AMD EPYC).", "PBEsol+U relaxation (14 atoms, 63 k-points, spin-polarised, 5 steps): 12 s on 16 vCPUs (AMD EPYC).", "PBEsol+U single point with band energies, 3 runs (14 atoms, 245 k-points, spin-polarised): from 15 s (bands at 34 k-points) to 17 s (bands at 122 k-points) on 16 vCPUs (AMD EPYC), summing to 48 s.", "PBEsol+U DFPT permittivity and Born charges with their ground state (14 atoms, 75 k-points, further k-points of its own for the field's response, spin-polarised): 87 s on 16 vCPUs (Intel Xeon).", "phono3py and FourPhonon, phonon Boltzmann transport with three-phonon scattering and randomly sampled four-phonon processes, after a fit of force constants to given forces (14 atoms, 630 three-phonon q-points): 6.2 min on 16 vCPUs (AMD EPYC).", "Together these used 30 vCPU-hours."]}}